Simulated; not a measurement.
{"material": "amorphous SiO₂/largely crystalline HfO₂ with an oxide layer of 75% Be and 25% Ta", "family": "dipole layers between amorphous silica and largely crystalline hafnia", "design": {"dopant": "Be", "codopant": "Ta", "share": 25}, "added_cations_1e14_per_cm2": {"Be": 5.44, "Ta": 1.81}, "method": "Learned potentials made this structure. NEP89 quenched the two films, and PET-MAD relaxed them, and then, with every mass set to 25 u, melted the middle of the stack at 5000 K, held it at 3200 K for 4.5 ps, cooled it to 1400 K in 9 ps and then to 100 K, and relaxed it. r²SCAN at 500 eV (PAW, Γ point, dipole correction) then relaxed it for up to 12 steps, towards 0.12 eV/Å. Atoms tagged 0 stayed where the potentials put them, and those tagged 2 moved as one body. The undoped stacks' and crystalline oxides' values were calculated beforehand in the DFT code, with the same PAW files. A threshold shift is the vacuum step of a blank, which is the same stack with a layer of HfO₂, less this stack's.", "check_against_measurements": "This method missed its check: for six elements, differences between mean shifts were 0.32 V off, where 0.25 was allowed and predicting no change gives 0.44. That supports a large change's direction, and not its size. The other quantities are unchecked. No measured shift was compared for Be.", "limits": "There is no silicon channel, gate metal or fixed charge, and the layer was put at the interface by hand. The potentials have no explicit long-range electrostatics. PET-MAD's energies favour large dipoles more than r²SCAN's do, so it probably exaggerates differences between layers. The slab's free faces can set its gap. The melt's height is fixed by an assumed volume for each oxide, which the added thickness mostly repeats.", "note": "This is one small glass. Its step scatters from glass to glass by 0.6 to 1.2 V, depending on the layer, so only the mean of many is a prediction. A state's shares are as the DFT code divides it among the atoms, and another division would give other shares.", "zero_of_the_shifts": "The blank only adds HfO₂ to HfO₂, which should shift nothing, yet its vacuum step lies 0.26 ± 0.05 V from that of the stack with no layer, for an unknown cause. So the zero of these shifts is unsure by about that much, and those from the blank were mostly more negative than the measured ones.", "threshold_shift_of_all_cells_V": {"mean": 0.172, "standard_error": 0.075, "cells": 128, "mean_from_the_stack_with_no_layer": 0.437}, "r2SCAN": {"vacuum_step_hafnia_less_silica_eV": -2.575, "slab_gap_eV": 3.836, "highest_filled_state_shares": {"O": 0.96, "Si": 0.04, "Hf": 0.0, "Be": 0.01, "Ta": 0.0}, "lowest_empty_state_shares": {"O": 0.38, "Si": 0.01, "Hf": 0.2, "Be": 0.0, "Ta": 0.41}, "threshold_shift_V": 0.669, "largest_force_left_eV_per_angstrom": 0.522, "dopants": {"Be": {"effective_coordination_number": 2.9, "oxygen_bond_angstrom": 1.539, "share_of_its_oxygens_on_Si": 0.38, "share_of_its_oxygens_on_Hf": 0.62}, "Ta": {"effective_coordination_number": 4.91, "oxygen_bond_angstrom": 1.939, "share_of_its_oxygens_on_Si": 0.33, "share_of_its_oxygens_on_Hf": 0.56}}, "Si_O_Si_bridges": 42, "oxygens_on_one_Si": 12, "O_O_bonds": 0}, "structure_from_the_learned_potentials": {"cell_angstrom": [10.5, 10.5, 28.0], "elements": "O O O O O Si O Si O O O O Si O Si O Si O Si O O O O Si O Si Si Si O Si O O O Si O Si Si O Si Si O O Si O O Si O Si O O O O O O O Si Si O O O O Si O O O O O O Si O O Si O Hf O O O O Hf Hf O O Hf O O Hf O O Hf O Hf O O O O O Hf O Hf O O O O O O O Hf O O O Hf Hf Hf O O Hf O Hf Hf O O O Hf Hf Hf O O O O O O Hf Hf Hf O O Hf O O O O O O Hf O Be O Ta O Be Be O O O Be Be O O O O Ta O Be", "tags": "0001011101010110011000000001011011100000001011011100110001011111101111011222212112112211212122221211222212212112211212122211112221121112111112121111111111111111111", "positions_angstrom": [[1.98, 3.914, 7.865], [7.871, 2.614, 7.983], [5.545, 5.747, 6.487], [3.655, 6.001, 9.161], [4.013, 0.08, 5.907], [3.088, 0.638, 12.09], [8.319, 3.733, 10.313], [1.187, 5.988, 11.296], [9.98, 6.447, 5.105], [9.968, 0.258, 15.608], [4.756, 4.007, 8.254], [6.875, 2.415, 11.952], [0.583, 4.335, 8.594], [2.253, 2.04, 12.054], [3.468, 7.382, 9.938], [0.914, 9.46, 8.844], [7.845, 2.907, 6.368], [0.805, 2.679, 14.4], [2.401, 9.946, 9.196], [8.814, 4.104, 5.847], [8.344, 1.584, 5.532], [6.611, 7.559, 8.164], [1.002, 4.284, 5.451], [5.262, 9.753, 6.523], [1.362, 9.98, 6.331], [8.335, 0.04, 6.055], [10.143, 5.045, 5.946], [9.744, 10.075, 14.154], [5.351, 8.254, 5.899], [6.346, 6.052, 11.776], [9.155, 9.246, 11.522], [2.798, 0.661, 8.158], [10.475, 6.81, 11.873], [6.158, 1.11, 12.47], [7.363, 4.986, 12.438], [9.176, 7.733, 5.744], [5.084, 4.227, 6.685], [10.095, 8.07, 7.04], [2.203, 3.553, 6.277], [0.196, 9.522, 7.396], [6.27, 3.27, 6.117], [4.989, 9.603, 8.11], [8.02, 3.61, 11.906], [9.394, 0.018, 7.31], [8.999, 1.197, 10.258], [4.539, 4.743, 9.664], [2.123, 1.965, 5.972], [2.86, 3.57, 12.1], [9.28, 3.296, 12.796], [4.936, 8.037, 10.29], [6.756, 10.362, 6.394], [8.835, 9.25, 5.126], [2.431, 7.081, 11.13], [4.642, 1.052, 11.952], [10.26, 2.956, 8.767], [2.582, 0.539, 6.559], [6.294, 7.138, 6.617], [2.984, 8.471, 8.881], [7.734, 7.048, 5.936], [5.057, 6.218, 12.714], [8.173, 9.535, 14.345], [7.552, 8.99, 11.314], [7.18, 7.467, 11.673], [1.766, 4.778, 12.251], [2.616, 10.328, 10.756], [10.331, 5.324, 7.548], [5.869, 5.368, 10.356], [0.849, 5.199, 9.916], [8.814, 2.52, 9.348], [9.816, 0.768, 12.984], [3.7, 4.014, 5.869], [5.877, 8.654, 9.098], [3.735, 3.82, 10.739], [1.807, 7.35, 21.367], [5.305, 0.667, 22.895], [0.057, 0.98, 21.068], [5.304, 3.474, 22.833], [1.724, 4.907, 18.829], [8.808, 2.1, 21.362], [4.795, 1.31, 17.489], [0.589, 0.056, 18.163], [1.805, 0.667, 22.89], [3.597, 4.006, 18.808], [6.274, 1.146, 14.121], [5.308, 8.727, 22.841], [5.308, 7.351, 21.372], [5.321, 7.597, 19.164], [3.024, 8.408, 16.747], [3.558, 10.016, 22.466], [1.865, 7.832, 19.143], [0.058, 10.018, 22.464], [2.304, 5.294, 15.651], [3.556, 0.982, 21.075], [8.807, 5.915, 22.892], [5.302, 5.914, 22.895], [7.061, 8.759, 20.89], [1.462, 3.468, 15.933], [0.056, 6.234, 21.073], [9.352, 0.867, 17.384], [7.333, 0.067, 16.793], [1.805, 5.914, 22.888], [3.556, 6.234, 21.072], [1.803, 3.474, 22.828], [7.056, 6.235, 21.08], [3.273, 2.844, 17.126], [3.55, 3.504, 20.878], [0.054, 4.763, 22.457], [3.111, 0.312, 18.336], [0.056, 8.754, 20.887], [0.15, 2.473, 17.174], [0.02, 3.724, 18.781], [3.553, 4.764, 22.459], [5.305, 2.1, 21.366], [0.097, 4.994, 16.978], [0.12, 8.837, 13.689], [7.058, 10.017, 22.471], [5.526, 4.882, 18.982], [1.805, 2.099, 21.359], [7.098, 8.888, 18.615], [1.81, 8.725, 22.836], [8.805, 3.476, 22.831], [0.052, 3.505, 20.874], [1.79, 6.383, 17.286], [4.039, 5.498, 14.236], [10.481, 8.755, 18.821], [5.428, 10.04, 18.511], [7.055, 3.508, 20.88], [7.057, 0.985, 21.081], [8.808, 8.726, 22.844], [8.794, 9.973, 18.78], [3.115, 7.412, 14.266], [7.055, 4.765, 22.464], [7.087, 3.613, 18.672], [3.668, 8.924, 18.655], [0.011, 7.523, 17.236], [8.811, 0.668, 22.892], [8.816, 6.226, 17.54], [1.709, 2.333, 19.29], [5.205, 2.37, 19.242], [8.837, 4.864, 19.061], [8.751, 2.266, 18.986], [3.565, 8.758, 20.885], [6.218, 2.732, 16.95], [8.808, 7.353, 21.372], [3.692, 3.697, 13.478], [1.769, 1.004, 18.51], [6.796, 10.15, 12.18], [3.584, 9.03, 14.884], [4.62, 0.09, 15.901], [9.392, 0.366, 11.462], [10.211, 2.303, 13.369], [7.108, 9.389, 9.81], [7.381, 7.618, 17.154], [8.823, 7.497, 19.259], [5.059, 6.237, 18.478], [10.163, 8.186, 12.368], [5.37, 4.975, 15.468], [7.568, 4.74, 16.944], [5.429, 8.639, 14.616], [3.699, 5.95, 17.891], [6.58, 10.1, 15.112], [2.986, 10.215, 13.468], [6.363, 4.132, 16.159]]}, "structure_after_r2SCAN": {"cell_angstrom": [10.5, 10.5, 28.0], "elements": "O O O O O Si O Si O O O O Si O Si O Si O Si O O O O Si O Si Si Si O Si O O O Si O Si Si O Si Si O O Si O O Si O Si O O O O O O O Si Si O O O O Si O O O O O O Si O O Si O Hf O O O O Hf Hf O O Hf O O Hf O O Hf O Hf O O O O O Hf O Hf O O O O O O O Hf O O O Hf Hf Hf O O Hf O Hf Hf O O O Hf Hf Hf O O O O O O Hf Hf Hf O O Hf O O O O O O Hf O Be O Ta O Be Be O O O Be Be O O O O Ta O Be", "tags": "0001011101010110011000000001011011100000001011011100110001011111101111011222212112112211212122221211222212212112211212122211112221121112111112121111111111111111111", "positions_angstrom": [[1.98, 3.914, 7.865], [7.871, 2.614, 7.983], [5.545, 5.747, 6.487], [3.677, 6.003, 9.2], [4.013, 0.08, 5.907], [3.137, 0.744, 11.923], [8.273, 3.691, 10.329], [1.193, 6.074, 11.25], [9.98, 6.447, 5.105], [9.713, 0.565, 15.425], [4.756, 4.007, 8.254], [6.945, 2.431, 12.191], [0.583, 4.335, 8.594], [2.297, 2.133, 11.808], [3.478, 7.423, 9.886], [0.914, 9.46, 8.844], [7.845, 2.907, 6.368], [0.969, 2.499, 14.097], [2.414, 9.924, 9.145], [8.814, 4.104, 5.847], [8.344, 1.584, 5.532], [6.611, 7.559, 8.164], [1.002, 4.284, 5.451], [5.262, 9.753, 6.523], [1.362, 9.98, 6.331], [8.335, 0.04, 6.055], [10.143, 5.045, 5.946], [9.655, 10.206, 14.051], [5.351, 8.254, 5.899], [6.38, 6.077, 11.681], [9.185, 9.236, 11.475], [2.798, 0.661, 8.158], [10.504, 6.852, 11.936], [6.158, 1.095, 12.527], [7.35, 5.02, 12.431], [9.176, 7.733, 5.744], [5.084, 4.227, 6.685], [10.095, 8.07, 7.04], [2.203, 3.553, 6.277], [0.196, 9.522, 7.396], [6.27, 3.27, 6.117], [4.989, 9.603, 8.11], [8.036, 3.632, 11.932], [9.394, 0.018, 7.31], [8.967, 1.176, 10.183], [4.63, 4.782, 9.643], [2.123, 1.965, 5.972], [2.924, 3.617, 12.055], [9.373, 3.414, 12.762], [4.931, 8.08, 10.272], [6.756, 10.362, 6.394], [8.835, 9.25, 5.126], [2.382, 7.201, 11.042], [4.699, 1.114, 11.821], [10.26, 2.956, 8.767], [2.582, 0.539, 6.559], [6.294, 7.138, 6.617], [2.989, 8.454, 8.778], [7.734, 7.048, 5.936], [4.989, 6.225, 12.479], [8.136, 9.567, 14.242], [7.577, 9.011, 11.269], [7.197, 7.499, 11.666], [1.93, 4.935, 12.218], [2.667, 10.297, 10.701], [10.331, 5.324, 7.548], [6.006, 5.421, 10.229], [0.828, 5.187, 9.944], [8.805, 2.522, 9.326], [9.76, 0.823, 12.824], [3.7, 4.014, 5.869], [5.892, 8.669, 9.078], [3.928, 3.889, 10.81], [1.638, 7.956, 20.961], [5.136, 1.272, 22.489], [-0.112, 1.586, 20.663], [5.135, 4.08, 22.427], [1.531, 5.424, 18.397], [8.639, 2.705, 20.956], [4.916, 1.691, 17.184], [0.448, 0.7, 17.843], [1.636, 1.273, 22.484], [3.395, 4.465, 18.364], [6.037, 0.963, 14.158], [5.139, 9.333, 22.435], [5.139, 7.957, 20.966], [5.139, 8.149, 18.68], [2.614, 8.743, 16.411], [3.389, 10.621, 22.06], [1.702, 8.45, 18.797], [-0.11, 10.623, 22.059], [1.939, 5.489, 15.306], [3.387, 1.587, 20.669], [8.638, 6.52, 22.486], [5.133, 6.519, 22.489], [6.892, 9.365, 20.484], [1.628, 3.528, 15.478], [-0.112, 6.839, 20.667], [9.162, 1.484, 17.077], [6.998, 0.648, 16.72], [1.636, 6.519, 22.482], [3.387, 6.84, 20.666], [1.634, 4.08, 22.422], [6.887, 6.84, 20.674], [3.298, 3.189, 16.708], [3.381, 4.109, 20.472], [-0.115, 5.369, 22.051], [3.003, 0.864, 17.906], [-0.113, 9.36, 20.481], [0.021, 3.085, 16.702], [-0.191, 4.355, 18.329], [3.384, 5.37, 22.053], [5.136, 2.705, 20.96], [-0.295, 5.7, 16.755], [0.102, 8.976, 13.693], [6.889, 10.623, 22.065], [5.269, 5.438, 18.664], [1.636, 2.704, 20.953], [6.931, 9.652, 18.346], [1.641, 9.331, 22.43], [8.636, 4.081, 22.425], [-0.117, 4.111, 20.468], [1.544, 6.825, 16.794], [3.767, 5.732, 13.912], [10.366, 9.368, 18.401], [5.262, 10.704, 18.622], [6.886, 4.114, 20.474], [6.888, 1.59, 20.675], [8.639, 9.332, 22.438], [8.686, 10.623, 18.505], [2.906, 7.611, 14.052], [6.886, 5.37, 22.058], [6.894, 4.278, 18.319], [3.512, 9.479, 18.202], [-0.187, 8.158, 16.835], [8.642, 1.274, 22.486], [8.596, 6.864, 17.189], [1.62, 2.932, 18.861], [5.071, 2.911, 18.837], [8.597, 5.496, 18.723], [8.595, 2.913, 18.605], [3.396, 9.363, 20.479], [6.188, 3.294, 16.602], [8.639, 7.959, 20.966], [3.535, 3.72, 13.571], [1.686, 1.576, 18.126], [6.868, 10.211, 12.103], [3.47, 9.208, 14.685], [4.574, -0.192, 16.134], [9.374, 0.354, 11.352], [10.26, 2.3, 13.179], [7.142, 9.389, 9.767], [7.123, 8.522, 16.654], [8.596, 8.149, 18.84], [4.766, 6.76, 18.103], [10.188, 8.255, 12.372], [5.005, 5.443, 15.281], [7.231, 5.518, 16.621], [5.287, 8.745, 14.314], [3.454, 6.409, 17.443], [6.55, 9.891, 15.177], [2.934, 10.478, 13.372], [6.137, 4.702, 15.854]]}, "run_times": ["melt and quench of 2 cells with the learned potential PET-MAD, 64 runs (163 atoms): 3,108 to 7,064 s each on 4 vCPUs (AMD EPYC).", "r²SCAN relaxation, 128 runs (163 atoms): 104 to 1,560 s each on 16 vCPUs (AMD EPYC, Intel Xeon).", "HSE06 single point, 4 runs (163 atoms): 369 to 661 s each on 16 vCPUs (AMD EPYC, Intel Xeon)."]}